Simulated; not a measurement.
{"formula": "Sr(OH)2·H2O", "space_group": "Pmc2_1", "property": "effective masses", "method": {"name": "r²SCAN+rVV10 without spin–orbit coupling or phonons, as the bare bands' conductivity masses, averaged over each edge's carriers at 300 K", "program": "The DFT code and BoltzTraP2 26.3.1", "known_error": "We have no test on bands as narrow as its holes', whose masses depend strongly on the functional, and whose real carriers often hop as small polarons, while in our tests the electrons' masses of 12 semiconductors were 8% off HSE06's."}, "notes": ["The layers lie in the ac plane.", "A carrier's mass is the harmonic mean over directions.", "The distance to the next band is the least at one k-point, among the states within 0.1 eV of the edge.", "Coordinates of k are in the reciprocal axes of the conventional cell.", "The remaining notes are on the crystal's structure and ground state.", "The gap in r²SCAN+rVV10 is typically 20 to 30% too narrow, by our tests."], "caution": "The crystal's structure or ground state is in some doubt; see the notes after the results.", "values": {"electron_mass_mₑ": 0.51, "electron_masses_by_direction_mₑ": {"along c": 0.46, "along b": 0.53, "along a": 0.54}, "electron_mass_within_layers_mₑ": 0.5, "electron_density_of_states_mass_mₑ": 0.5, "effective_density_of_conduction_states_at_300_K_per_cm3": 8.9e+18, "conduction_bottom_at": "Γ", "distance_to_the_next_conduction_band_eV": 1.8, "hole_mass_mₑ": 3.9, "hole_masses_by_direction_mₑ": {"along c": 2.6, "along a": 2.8, "along b": 41}, "hole_mass_within_layers_mₑ": 2.7, "hole_density_of_states_mass_mₑ": 4.9, "effective_density_of_valence_states_at_300_K_per_cm3": 2.7e+20, "valence_top_at": "zone-boundary point k = (0, 0.5, 0)", "distance_to_the_next_valence_band_eV": 0.04}, "structure": {"cell": {"a": 3.646, "b": 6.117, "c": 6.578}, "sites": [["Sr", "2a", 0, 0.1317, 0], ["O", "2a", 0, 0.2837, 0.3767], ["O", "2b", 0.5, 0.0632, 0.7162], ["O", "2b", 0.5, 0.4425, 0.011], ["H", "2b", 0.5, 0.2029, 0.648], ["H", "2b", 0.5, 0.4696, 0.1556], ["H", "4c", 0.2091, 0.3766, 0.4245]], "relaxed_in": "r²SCAN+rVV10", "starting_structure": "a calculated one from the Materials Project"}, "ground_state": {"method": "r²SCAN+rVV10", "program": "dft", "energy_above_hull_meV_per_atom": 0, "magnetic_order": "none"}, "notes_on_the_results": {"notes": ["The remaining notes are on the crystal's structure and ground state.", "The crystal's relaxation began in space group P2_1 with 16 atoms in the primitive cell, and ended within 0.03 Å of the higher symmetry of space group Pmc2_1.", "Learned potentials relaxed some other structures of this formula and put them higher, and DFT didn't calculate them, so one may still be lower."]}, "run_times": {"this_property": ["r²SCAN+rVV10 single point with band energies, 5 runs (16 atoms, 60 k-points): from 11 s (bands at 111 k-points) to 18 s (bands at 320 k-points) on 16 vCPUs (Intel Xeon), summing to 72 s.", "r²SCAN+rVV10 single point with band energies (16 atoms, 60 k-points, bands at 1 k-point): 9 s on 4 vCPUs (Intel Xeon).", "BoltzTraP2, band interpolation and Boltzmann transport (16 atoms, 5 bands, 627 irreducible k-points): 7 s on 4 vCPUs (AMD EPYC).", "Together these used 20 vCPU-minutes."]}}